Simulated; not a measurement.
{"material": "amorphous Ge₃₁Si₂₇B₂₃P₁₉ oxide", "nominal_atomic_percent": {"B": 7.72, "Ge": 10.4, "O": 66.44, "P": 6.38, "Si": 9.06}, "how_its_cells_were_made": "The learned potential PET-MAD-S 1.6 cooled 6 melts of about 99 atoms (starting temperature 3700 to 4500 K) at 100 to 120 K/ps, with its pressure corrected to DFT's, to 45% of their starting temperature, and then to 300 K in a few ps. VASP, in r²SCAN+rVV10 without spin, then relaxed each glass's atoms and volume at 0 K. Springs kept the hot anions from pairing. So fast a quench leaves more disorder than a real glass has, and the composition may really crystallise or unmix.", "cell": "Number 4 of 6. One cell's values scatter about the glass's.", "atoms_in_the_cell": {"B": 8, "Ge": 10, "O": 65, "P": 6, "Si": 9}, "structure": {"method": "A learned potential's quench, last relaxed in r²SCAN+rVV10 by our DFT code.", "cubic_cell_side_angstrom": 11.005, "positions_angstrom": {"B": [[3.22, 2.84, 8.26], [4.52, 8.66, 4.4], [2.08, 4.4, 5.03], [8.15, 10.25, 3.2], [9.63, 6.95, 3.58], [8.38, 8.47, 5.1], [0.98, 10.27, 1.38], [8.2, 7.37, 7.25]], "Ge": [[5.56, 3.15, 1.23], [9.37, 0.83, 7.21], [9.8, 1.51, 3.92], [10.9, 0.13, 9.95], [9.92, 6.91, 0.82], [4.13, 6.27, 7.73], [6.81, 5.2, 6.28], [9.64, 2.91, 9.17], [11.0, 4.44, 6.82], [2.18, 7.25, 4.5]], "O": [[8.35, 7.79, 0.21], [10.41, 6.95, 10.14], [6.15, 7.66, 1.34], [1.64, 5.61, 4.6], [10.01, 9.61, 9.88], [6.57, 3.51, 6.56], [4.86, 1.97, 5.15], [10.98, 6.17, 6.89], [2.98, 1.61, 3.19], [8.64, 2.29, 7.9], [3.9, 7.46, 4.37], [8.01, 10.75, 7.42], [0.22, 0.14, 0.75], [6.24, 7.91, 9.78], [1.7, 8.02, 5.98], [4.56, 9.39, 5.62], [4.06, 3.3, 7.29], [5.73, 9.72, 7.76], [3.19, 3.55, 9.46], [4.45, 4.32, 0.46], [9.57, 7.64, 2.41], [5.5, 1.51, 0.77], [1.03, 8.93, 0.98], [0.49, 1.62, 3.39], [4.09, 0.42, 9.8], [3.21, 3.89, 4.49], [3.05, 7.38, 1.46], [10.77, 0.44, 8.11], [0.72, 8.18, 8.35], [9.4, 7.62, 4.76], [3.29, 10.34, 7.54], [6.93, 5.76, 10.91], [1.62, 10.7, 9.66], [5.75, 1.23, 7.48], [8.97, 0.32, 2.97], [1.75, 10.62, 2.48], [10.14, 1.76, 10.33], [9.57, 4.08, 5.9], [1.91, 0.11, 4.95], [4.55, 5.67, 9.33], [9.05, 3.06, 3.61], [9.8, 0.99, 5.56], [5.12, 9.21, 3.33], [5.16, 10.01, 0.74], [5.75, 3.41, 9.56], [7.32, 9.9, 2.18], [2.51, 1.71, 8.14], [5.18, 5.91, 6.41], [7.26, 3.66, 1.14], [1.29, 7.98, 3.21], [8.07, 9.6, 4.41], [2.42, 6.03, 7.58], [6.65, 0.16, 9.76], [5.13, 3.18, 2.89], [1.37, 3.72, 5.98], [10.95, 3.83, 8.44], [9.85, 5.59, 3.64], [9.09, 7.96, 8.06], [8.5, 4.06, 9.94], [7.52, 5.15, 4.67], [0.65, 6.51, 1.3], [7.65, 8.1, 6.19], [4.02, 8.03, 7.76], [7.81, 6.05, 7.44], [9.16, 5.25, 1.02]], "P": [[6.91, 7.4, 10.98], [8.0, 4.67, 0.23], [4.4, 9.37, 7.14], [1.76, 0.69, 3.62], [4.56, 4.21, 9.9], [1.63, 7.64, 1.68]], "Si": [[5.37, 0.26, 10.76], [5.33, 2.5, 6.61], [2.81, 0.28, 8.83], [6.62, 0.05, 8.14], [1.22, 7.14, 7.25], [9.01, 4.47, 4.43], [10.28, 8.21, 9.13], [4.03, 2.63, 3.94], [5.9, 9.19, 1.92]]}}, "density": {"method": "The volume that VASP's r²SCAN+rVV10 gave after the learned potential's quench.", "known_error": "It was 4% from the measured density (root mean square) in 45 oxide glasses and dense films.", "g_per_cm3": 2.85}, "thermal_conductivity": {"method": "Calculated by the harmonic theory of Allen and Feldman, in r²SCAN+rVV10 without spin, by our plane-wave PAW DFT code. That relaxed the cell's atoms again at its volume, to 0.003 eV/Å, and found its force constants by perturbation theory, at 500 eV and Γ. They were interpolated to 4×4×4 wavevectors, with the long-ranged forces of the Born charges. A mode's diffusivity sums its couplings to the others by the heat flux, and we gave that sum's delta function a Gaussian's standard deviation of 1.6 meV, which is four spacings of the lower half of the modes. The modes have Bose–Einstein statistics, and the structure is frozen at every temperature. Anharmonicity, the long free paths of sound waves, any electrons' heat and a film's interfaces are left out.", "known_error": "It usually reads low, and it failed its check on films. For about 55 bulk oxide glasses at room temperature, it gave a median 0.8 of the measured value, and 0.65 to 1.1 for eight in ten. About a quarter of those were measured as diffusivities, which we multiplied by our own heat capacities. For 19 oxide and nitride films the median was 0.8 too, but that range was 0.5 to 1.6, and it predicted the changes between one laboratory's films no better than assuming none. In–Zn and In–Ga–Zn oxides read 0.45 to 0.75, and no oxide of Hf or Zr could be checked. Other temperatures are nearly unchecked, and the cold values can be much lower still, as Si₃N₄'s was at 100 K.", "at_300_k_w_per_m_k": 0.641, "along_x_y_and_z_at_300_k_w_per_m_k": [0.547, 0.654, 0.721], "by_temperature_w_per_m_k": {"100 K": 0.38, "150 K": 0.489, "200 K": 0.558, "250 K": 0.605, "300 K": 0.641, "400 K": 0.69, "500 K": 0.723, "600 K": 0.745}}, "dielectric_response": {"method": "Perturbation theory in r²SCAN+rVV10 by our DFT code, on a shifted 2×2×2 mesh, with the ions' part from the harmonic modes at Γ. One soft mode can dominate that part in a cell.", "known_error": "These weren't themselves checked against measurements. In 356 oxide cells both constants were a median 2% above those of a method in VASP, whose static constant erred by about 25% against measured oxides. That one was 1.6 to 1.8 times too high for five of nine films with much La or Zr, and only 0.4 to 0.6 of the four highest measured constants, those of Nb₂O₅, SrTa₂O₆, LaLuO₃ and a bismuth borate.", "electronic_dielectric_constant": 2.42, "static_dielectric_constant": 4.91, "mean_born_charges_e": {"B": 2.29, "Ge": 3.37, "O": -1.6, "P": 3.52, "Si": 3.4}}, "run_times": ["r²SCAN+rVV10 relaxation, perturbation theory with a field and Allen–Feldman sums in our DFT code (98 atoms): 392 s on 16 vCPUs (AMD EPYC)."]}